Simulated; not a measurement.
{"series": "The ions of Hf(NMe2)₃₋ₙ(OMe)ₙ, in the gas", "what_changes": "the number of NMe2 ligands that OMe replaces, n", "about": "These values are gathered from the members' own records, and the series may have further members that aren't given here. A pair of members is compared in the methods that have both. The methods disagree on it if two put it in opposite orders, each by more than any stated margin, and it's otherwise too close to tell if one is within that margin. Signs are counted likewise. A percentage is null where the mean size is within the margin. Agreement between methods doesn't show that they're right.", "quantities": [{"quantity": "the vertical ionisation energy, in eV", "methods_and_checks": ["Single points in PySCF, in a triple-zeta basis with diffuse functions (quadruple zeta for CCSD(T)), on ωB97X-D3(BJ) structures, with a shared spin–orbit shift and, unless the value is vertical, zero-point energy. A member may never have been made. The check that follows covers only the members that are marked as within it. On 24 measured vertical ionisation energies of transition metals' compounds (d⁰ and d¹⁰ halides and oxides, metallocenes and two carbonyls), ωB97M-V is off by a mean of 0.22 eV (2.3%), which passes the limit of 5% that was set beforehand, as do its trends."], "members": [{"member": "Hf(NMe2)3", "ωB97M-V": 5.41, "PBE0-D3(BJ)": 5.42, "r²SCAN-D4": 5.45, "B2GP-PLYP-D3(BJ)": 5.33}, {"member": "Hf(NMe2)2(OMe)", "ωB97M-V": 5.69, "PBE0-D3(BJ)": 5.72, "r²SCAN-D4": 5.79, "B2GP-PLYP-D3(BJ)": 5.62}, {"member": "Hf(OMe)3", "ωB97M-V": 6.22, "PBE0-D3(BJ)": 6.28, "r²SCAN-D4": 6.34, "B2GP-PLYP-D3(BJ)": 6.17, "CCSD(T)": 6.2}], "agreement": {"margin": 0.05, "all methods": {"on_each_member's_sign": {"agree": 3, "disagree": 0}, "on_each_pair's_order": {"agree": 3, "disagree": 0}}, "PBE0-D3(BJ) against ωB97M-V": {"on_each_member's_sign": {"agree": 3, "disagree": 0}, "on_each_pair's_order": {"agree": 3, "disagree": 0}, "mean_difference": 0.0333, "mean_absolute_difference_as_percent_of_the_mean_size": 0.6, "mean_absolute_difference_in_changes_between_members_as_percent_of_their_mean_size": 6.2}, "r²SCAN-D4 against ωB97M-V": {"on_each_member's_sign": {"agree": 3, "disagree": 0}, "on_each_pair's_order": {"agree": 3, "disagree": 0}, "mean_difference": 0.0867, "mean_absolute_difference_as_percent_of_the_mean_size": 1.5, "mean_absolute_difference_in_changes_between_members_as_percent_of_their_mean_size": 9.9}, "B2GP-PLYP-D3(BJ) against ωB97M-V": {"on_each_member's_sign": {"agree": 3, "disagree": 0}, "on_each_pair's_order": {"agree": 3, "disagree": 0}, "mean_difference": -0.0667, "mean_absolute_difference_as_percent_of_the_mean_size": 1.2, "mean_absolute_difference_in_changes_between_members_as_percent_of_their_mean_size": 3.7}}}, {"quantity": "the adiabatic ionisation energy, in eV", "methods_and_checks": ["Single points in PySCF, in a triple-zeta basis with diffuse functions (quadruple zeta for CCSD(T)), on ωB97X-D3(BJ) structures, with a shared spin–orbit shift and, unless the value is vertical, zero-point energy. A member may never have been made. Each ion has the lowest form that any start reached. Other isomers weren't searched for, and may lie lower. The check that follows covers only the members that are marked as within it. On 23 measured adiabatic ionisation energies of transition metals' compounds (small oxides, carbonyls, Cp compounds and three monofluorides), ωB97M-V is off by a mean of 0.22 eV (2.9%), which passes the limit of 5% that was set beforehand, as do its trends."], "members": [{"member": "Hf(NMe2)3", "ωB97M-V": 5.23, "PBE0-D3(BJ)": 5.24, "r²SCAN-D4": 5.25, "B2GP-PLYP-D3(BJ)": 5.17}, {"member": "Hf(NMe2)2(OMe)", "ωB97M-V": 5.45, "PBE0-D3(BJ)": 5.47, "r²SCAN-D4": 5.48, "B2GP-PLYP-D3(BJ)": 5.39}, {"member": "Hf(OMe)3", "ωB97M-V": 5.93, "PBE0-D3(BJ)": 5.97, "r²SCAN-D4": 5.99, "B2GP-PLYP-D3(BJ)": 5.9, "CCSD(T)": 5.96}], "agreement": {"margin": 0.05, "all methods": {"on_each_member's_sign": {"agree": 3, "disagree": 0}, "on_each_pair's_order": {"agree": 3, "disagree": 0}}, "PBE0-D3(BJ) against ωB97M-V": {"on_each_member's_sign": {"agree": 3, "disagree": 0}, "on_each_pair's_order": {"agree": 3, "disagree": 0}, "mean_difference": 0.0233, "mean_absolute_difference_as_percent_of_the_mean_size": 0.4, "mean_absolute_difference_in_changes_between_members_as_percent_of_their_mean_size": 4.3}, "r²SCAN-D4 against ωB97M-V": {"on_each_member's_sign": {"agree": 3, "disagree": 0}, "on_each_pair's_order": {"agree": 3, "disagree": 0}, "mean_difference": 0.0367, "mean_absolute_difference_as_percent_of_the_mean_size": 0.7, "mean_absolute_difference_in_changes_between_members_as_percent_of_their_mean_size": 5.7}, "B2GP-PLYP-D3(BJ) against ωB97M-V": {"on_each_member's_sign": {"agree": 3, "disagree": 0}, "on_each_pair's_order": {"agree": 3, "disagree": 0}, "mean_difference": -0.05, "mean_absolute_difference_as_percent_of_the_mean_size": 0.9, "mean_absolute_difference_in_changes_between_members_as_percent_of_their_mean_size": 4.3}}}, {"quantity": "the adiabatic electron affinity, in eV", "methods_and_checks": ["Single points in PySCF, in a triple-zeta basis with diffuse functions (quadruple zeta for CCSD(T)), on ωB97X-D3(BJ) structures, with a shared spin–orbit shift and, unless the value is vertical, zero-point energy. A member may never have been made. Each ion has the lowest form that any start reached. Other isomers weren't searched for, and may lie lower. The check that follows covers only the members that are marked as within it. On 36 measured adiabatic electron affinities of transition metals' compounds (mostly oxides and carbonyls, with only two halides), ωB97M-V is off by a mean of 0.20 eV (9.8%), which passes the limit of 12% that was set beforehand, as do its trends."], "members": [{"member": "Hf(NMe2)3", "note": "Hf(NMe2)3⁻ holds its electron so weakly that more diffuse functions might bind it markedly more.", "ωB97M-V": 0.11, "PBE0-D3(BJ)": 0.1, "r²SCAN-D4": 0.08, "B2GP-PLYP-D3(BJ)": 0.21}, {"member": "Hf(NMe2)2(OMe)", "ωB97M-V": 0.2, "PBE0-D3(BJ)": 0.13, "r²SCAN-D4": 0.08, "B2GP-PLYP-D3(BJ)": 0.24}, {"member": "Hf(OMe)3", "ωB97M-V": 0.34, "PBE0-D3(BJ)": 0.29, "r²SCAN-D4": 0.22, "B2GP-PLYP-D3(BJ)": 0.37, "CCSD(T)": 0.48}], "agreement": {"margin": 0.05, "all methods": {"on_each_member's_sign": {"agree": 3, "disagree": 0}, "on_each_pair's_order": {"agree": 2, "disagree": 0, "too_close_to_tell": 1}}, "PBE0-D3(BJ) against ωB97M-V": {"on_each_member's_sign": {"agree": 3, "disagree": 0}, "on_each_pair's_order": {"agree": 2, "disagree": 0, "too_close_to_tell": 1}, "mean_difference": -0.0433, "mean_absolute_difference_as_percent_of_the_mean_size": 20.0, "mean_absolute_difference_in_changes_between_members_as_percent_of_their_mean_size": 26.1}, "r²SCAN-D4 against ωB97M-V": {"on_each_member's_sign": {"agree": 3, "disagree": 0}, "on_each_pair's_order": {"agree": 2, "disagree": 0, "too_close_to_tell": 1}, "mean_difference": -0.09, "mean_absolute_difference_as_percent_of_the_mean_size": 41.5, "mean_absolute_difference_in_changes_between_members_as_percent_of_their_mean_size": 39.1}, "B2GP-PLYP-D3(BJ) against ωB97M-V": {"on_each_member's_sign": {"agree": 3, "disagree": 0}, "on_each_pair's_order": {"agree": 2, "disagree": 0, "too_close_to_tell": 1}, "mean_difference": 0.0567, "mean_absolute_difference_as_percent_of_the_mean_size": 26.2, "mean_absolute_difference_in_changes_between_members_as_percent_of_their_mean_size": 30.4}}}, {"quantity": "the peak of the total cross section for ionisation by electrons, in Å²", "methods_and_checks": ["The binary-encounter-Bethe (BEB) model, on PySCF's Hartree–Fock orbitals with its threshold moved to DFT's ionisation energy, or on G₀W₀'s levels from ωB97X-D3(BJ). Both have core potentials beyond Ne. On 1 measured peak cross section of a transition metal's compound, BEB on Hartree–Fock's levels is off by 0.30 Å² (2.0%), but that is too few to judge."], "members": [{"member": "Hf(NMe2)3", "BEB on Hartree–Fock's levels": 28.1, "BEB on G₀W₀'s levels": 32.3}, {"member": "Hf(NMe2)2(OMe)", "BEB on Hartree–Fock's levels": 24.6, "BEB on G₀W₀'s levels": 28.2}, {"member": "Hf(OMe)3", "BEB on Hartree–Fock's levels": 17.3, "BEB on G₀W₀'s levels": 20.0}], "agreement": {"BEB on G₀W₀'s levels against BEB on Hartree–Fock's levels": {"on_each_member's_sign": {"agree": 3, "disagree": 0}, "on_each_pair's_order": {"agree": 3, "disagree": 0}, "mean_difference": 3.5, "mean_absolute_difference_as_percent_of_the_mean_size": 15.0, "mean_absolute_difference_in_changes_between_members_as_percent_of_their_mean_size": 13.9}}}, {"quantity": "the mean static electronic polarisability, in Å³", "methods_and_checks": ["ωB97M-V without its VV10 term, in PySCF, with all electrons in x2c-TZVPPall and diffuse functions. The polarisability is the electronic part alone, from the dipole in small static fields. The check that follows covers only the members that are marked as within it. On 16 measured polarisabilities (of hydrides, halides, three metallocenes and OsO4), ωB97M-V is off by a mean of 0.31 Å³ (3.6%), which passes the limit of 6% that was set beforehand, as do its trends."], "members": [{"member": "Hf(NMe2)3", "ωB97M-V": 24.3}, {"member": "Hf(NMe2)2(OMe)", "ωB97M-V": 21.5}, {"member": "Hf(OMe)3", "ωB97M-V": 16.1}]}]}